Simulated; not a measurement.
{"property": "capture of carriers at a defect's level", "host": "α-Al₂O₃", "formula": "Al2O3", "space_group": "R-3c", "defect": "C on a site of O", "symbol": "C_O", "level": "(+2/+1)", "series": ["Capture at the levels of C_O in α-Al₂O₃", "Capture at the (+2/+1) level of C_O in α-Al₂O₃, alone and with a neighbouring defect", "Capture at the (+2/+1) level of defects on a site of O in α-Al₂O₃", "Capture at the (+2/+1) level of C on an anion's site, in several hosts"], "method": "Every value is calculated by DFT, and not measured, in our plane-wave PAW DFT code. Each is under its method's name: the screened hybrid HSE06; DD-r²SCAN, which is r²SCAN with a share of 1/ε∞ = 0.322 of unscreened exact exchange; the middle-range hybrid HISS; or plain r²SCAN, whose gap is too narrow. The cell has 190 sites, on r²SCAN's lattice, with one mean-value k-point and smooth cutoffs centred on 510 eV (HSE06 and HISS) and 540 eV (DD-r²SCAN and r²SCAN). Each charge's start came from a search of many sites, shapes and spins in r²SCAN and HSE06, on an earlier build. HSE06 relaxed those starts. To find two states that a downhill path joins, one charge's structure is then given the other charge and relaxed. Each method relaxed both states at those spins, and followed each along the line through the minima, with closed shells kept unpolarised. Lower electronic states were searched for at both minima's structures, and not at the other points. The points take a looser SCF tolerance than the default, which moved a test's energy by under 0.2 meV. Where the carrier leaves its orbital on the defect, the difference of the two curves is extended as a straight line. Levels have Kumagai and Oba's correction (Phys. Rev. B 89, 195205), and count from that method's own band edges. The ions beyond the cell are added, as a second vibration that a point charge displaces, to the relaxation energies, Huang–Rhys factors, light, barriers and cross-sections. Cross-sections follow Alkauskas, Yan and Van de Walle (Phys. Rev. B 90, 075202), on each method's anharmonic curves. All take HSE06's electron–phonon coupling with the bands within 26 meV of the edge, uncorrected for the cell's charge, and a point charge's Sommerfeld factor at HSE06's harmonic mean mass. That analysis is by our own code. There is no spin–orbit coupling, dispersion term, vibrational entropy or narrowing of the gap by vibrations.", "lab_check": {"result": "This kind missed most of the marks that were set before it was compared with measurements. Only its levels passed. The figures are HSE06's, mostly for Si, Ge and GaN, and no gate oxide or silicon nitride was checked.", "levels": "Passed in HSE06 and DD-r²SCAN, and missed in the other two. 55 of 57 were found, and missed by 0.13 eV on average (10% of the gap), and by up to 0.67. DD-r²SCAN's missed by 0.13, HISS's by 0.18 and r²SCAN's by 0.28. Differences within a host missed by 0.14 eV, which is 90% of their mean size, though those over 0.2 eV had the right sign in 93% of pairs. The only three in oxides (Ga₂O₃ and ZnO) were all about 0.4 eV too shallow (34 to 71% of their depth). HSE06's gaps of GaN and AlN are 8% too narrow, and the other hybrids' 5 to 16% too wide. Oxides' gaps may be further off.", "relaxation_energies": "Missed. 20 were too large by 0.17 eV on average (53% of the measured mean), as an offset and not a factor, and the other hybrids' were larger still. In GaN about 0.07 eV of that comes from how the measured ones are defined. Changes within a host were good to 28%, and those over 0.1 eV had the right sign in 96% of pairs. Ten phonon energies were 37% too low, largely as they leave out the ions beyond the cell.", "light": "Missed. All 16 energies were too low, by 0.45 eV on average (17%; DD-r²SCAN's missed by 12% and HISS's by 11%) and by up to 1.3 in ZnO, though changes over 0.2 eV within a host all had the right sign. Ten widths in GaN were within 11% on average, but their order was unreliable.", "cross_sections": "Missed badly. 30 of 44 got a value. The 16 that release under three times their relaxation energy were off by a median factor of 10, and by up to 10⁵. The other 14 were off by a median factor of about 6,000, and by up to 10¹⁰ or more, nearly all too low, as were all 7 at attractive centres.", "barriers": "Missed. The cross-sections' own had a value for only 11, which missed by 0.02 eV on average, or as much as their size. Of the 16 classical barriers on the curves, 8 were under 0.1 eV, and the rest were 0.12 to 2.3 eV. So a high barrier or a small cross-section here doesn't show that the real capture is slow."}, "known_error": "A random sample, of 69 levels of 25 defects, was repeated in HSE06 in a cell about twice as large, at one k-point. In gaps over 2 eV the levels moved by 0.3% of the gap on average, the relaxation energies by 1.5% of their mean and the barriers by 5% of theirs. In narrower gaps those were 1.3%, 7% and 27%, the last mostly in a few cases. Cross-sections typically moved under twofold, but at worst by over 10⁵ (in Ge). By the later, fuller set of those repeats, about one in nine distances between the minima, and one in seven Huang–Rhys factors, moved by 10% or more. Searching 26 crossings in all coordinates changed their barriers by about 20% of their mean, and lowered 5 by over 0.1 eV. In a small cell, VASP's HSE06 repeated 172 sums of the two relaxation energies to 0.3% of their mean in the wider gaps, and to 0.5% in the narrower. In one more it ended in another electronic state, and was 55% higher. A barrier that rests on an extended curve is rough. Searching 61 defects again, with three times the random moves, found a lower state at 7 of their 183 stable charges (4%).", "definitions": "Q is the mass-weighted distance along the straight line from the higher charge's minimum (x = 0) to the lower's (x = 1). A charge's relaxation energy is its energy at the other's structure above its own minimum. Its phonon energy is from the cell's curvature along Q about that minimum, and its Huang–Rhys factor counts the phonons in its relaxation. A barrier on the curves is the least classical energy at which the two states meet, with the carrier at its band's edge. Tunnelling or a crossing off the line can make a real activation energy far lower, and a repulsive centre's field adds to it. Marcus's is (released − λ)²/4λ, for the mean relaxation energy λ, where the two are within twofold. A capture is inverted if it releases more than the final charge's relaxation energy. Light's energies are vertical ones, between the level and that band's edge. They're given where they lie in the gap and both charges keep the carrier on the defect, and don't show that it glows. A width is at half height, for a Gaussian. It takes one vibration along the line for all those in the cell, and so is narrower than they would give wherever soft and stiff ones both take part. A cross-section is for direct capture by many phonons alone, into one final structure, and is the coefficient over √(3kT/m), with the density-of-states mass. It leaves out capture through excited or hydrogen-like states, other vibrations, Auger capture and light, so a real one can be far larger. The carrier is taken to be in its band, though many oxides trap holes by themselves. A host's atom between the sites, with an empty site beside it, has sometimes just swung aside by about 1 Å, with its bonds whole. A small v is a vacancy.", "notes_with_values_in_HSE06_unless_they_name_another_method": ["Some of these results are doubtful; see the notes after them."], "band_gap_eV": {"HSE06": 8.11, "DD-r²SCAN": 10.15, "HISS": 9.45, "r²SCAN": 7.15}, "level_above_valence_band_eV": {"HSE06": 2.86, "DD-r²SCAN": 3.73, "HISS": 3.43, "r²SCAN": 1.86}, "distance_between_the_minima_u½Å": {"HSE06": 3.46, "DD-r²SCAN": 3.44, "HISS": 3.48, "r²SCAN": 3.34}, "longest_move_of_an_atom_Å": {"HSE06": 0.56, "DD-r²SCAN": 0.55, "HISS": 0.55, "r²SCAN": 0.55}, "part_of_each_relaxation_energy_from_ions_beyond_the_cell_eV": 0.39, "states": [{"charge": 2, "net_spin_μB": 0, "structure_in_HSE06": "One C lies between the sites, with 2 O at 1.51 to 1.56 Å and 3 Al at 2.02 to 2.14 Å. A 4-fold site of O is empty, 1.05 Å from the C. Of the host's other atoms, these have drawn apart: Al–O from 1.97 to 2.65 Å.", "relaxation_energy_eV": {"HSE06": 2.26, "DD-r²SCAN": 2.37, "HISS": 2.43, "r²SCAN": 1.96}, "phonon_energy_meV": {"HSE06": 69, "DD-r²SCAN": 69, "HISS": 73, "r²SCAN": 62}, "Huang_Rhys_factor": {"HSE06": 31.0, "DD-r²SCAN": 32.0, "HISS": 32.0, "r²SCAN": 29.0}}, {"charge": 1, "net_spin_μB": 1, "structure_in_HSE06": "One C lies 0.56 Å from a 4-fold site of O, with 1 O at 1.56 Å and 3 Al at 1.95 to 2.06 Å. Of the host's other atoms, these have drawn apart: Al–O from 1.97 to 2.79 Å.", "relaxation_energy_eV": {"HSE06": 4.44, "DD-r²SCAN": 4.79, "HISS": 4.86, "r²SCAN": 4.29}, "phonon_energy_meV": {"HSE06": 53, "DD-r²SCAN": 55, "HISS": 55, "r²SCAN": 53}, "Huang_Rhys_factor": {"HSE06": 79.0, "DD-r²SCAN": 83.0, "HISS": 84.0, "r²SCAN": 77.0}}], "electron_capture": {"reaction": "C_O(+2) + e⁻ → C_O(+1)", "centre": "attractive", "energy_released_eV": {"HSE06": 5.25, "DD-r²SCAN": 6.42, "HISS": 6.01, "r²SCAN": 5.29}, "barrier_rests_on_an_extended_curve_in": "HSE06, DD-r²SCAN, HISS and r²SCAN", "barrier_on_the_curves_eV": {"HSE06": "0.0 to 0.2, by where the extension begins", "DD-r²SCAN": "0.2 to 0.3, by where the extension begins", "HISS": "0.1 to 0.3, by where the extension begins"}, "Marcus's_barrier_eV": {"HSE06": 0.27}, "emitted_light_eV": {"HSE06": 0.82, "DD-r²SCAN": 1.63, "HISS": 1.16, "r²SCAN": 1.0}, "its_width_at_0_K_eV": {"DD-r²SCAN": 0.99}, "absorbed_light_that_frees_the_carrier_eV": {"HSE06": 7.51, "DD-r²SCAN": 8.79, "HISS": 8.44}, "doubts_on_the_cross_section": "An attractive centre often captures much faster through its hydrogen-like states.", "direct_multiphonon_cross_section_at_300_K_cm²": {"r²SCAN": 5.1e-17}, "in_HSE06": {"coupling_eV_per_u½Å": 0.0018, "coupling_taken_at": "C_O(+1)", "Sommerfeld_factor_at_300_K": 20.0}}, "hole_capture": {"reaction": "C_O(+1) + h⁺ → C_O(+2)", "centre": "repulsive", "energy_released_eV": {"HSE06": 2.86, "DD-r²SCAN": 3.73, "HISS": 3.43, "r²SCAN": 1.86}, "barrier_on_the_curves_eV": {"r²SCAN": 0.0}, "Marcus's_barrier_eV": {"HSE06": 0.02}, "emitted_light_eV": {"HSE06": 0.6, "DD-r²SCAN": 1.36, "HISS": 1.01}, "its_width_at_0_K_eV": {"DD-r²SCAN": 0.65, "HISS": 0.65}, "absorbed_light_that_frees_the_carrier_eV": {"HSE06": 7.3, "DD-r²SCAN": 8.52, "HISS": 8.29, "r²SCAN": 6.15}, "doubts_on_the_cross_section": "In HSE06 and HISS the curves cross close to the minimum at which the coupling was taken, where a coupling that is linear in the move vanishes, so the cross-section may be off tenfold or more, mostly by being too small. With the coupling at C_O(+2) instead, HSE06 gives 6.7e-19 cm², though that coupling may be another orbital's.", "direct_multiphonon_cross_section_at_300_K_cm²": {"HSE06": 4.5e-21, "DD-r²SCAN": 1.5e-23, "HISS": 3.9e-22}, "its_range_among_the_hybrids_in_decades": 2.5, "in_HSE06": {"coupling_eV_per_u½Å": 0.01, "coupling_taken_at": "C_O(+1)", "Sommerfeld_factor_at_300_K": 0.0013, "coefficient_at_300_K_cm³_per_s": 3.5e-14, "cross_section_cm²": {"150 K": 4.4e-22, "450 K": 1.6e-20}, "its_activation_energy_near_300_K_eV": 0.08}}, "agreement_between_methods": {"the_level_lies": {"in the gap's lower half": "HSE06, DD-r²SCAN, HISS and r²SCAN"}, "the_electron's_capture_is": {"inverted": "HSE06, DD-r²SCAN, HISS and r²SCAN"}, "the_hole's_capture_is": {"inverted": "HSE06, DD-r²SCAN and HISS", "not inverted": "r²SCAN"}, "range_of_λ_among_the_hybrids_as_percent_of_its_mean": 8}, "atoms_in_HSE06": {"orbital_that_takes_the_carrier": "By Löwdin's projections at x = 0.4 and one k-point, which can make like atoms differ, it has 56% on C1 (mostly p) and 19% on O2 (mostly p), and 0% on the half of the atoms that is furthest from the defect.", "bonds_and_near_distances_that_change_most_Å_from_+2_to_+1": ["O2–C1 1.559 → 2.506", "O2–Al6 2.412 → 1.986", "Al3–C1 2.143 → 2.001", "Al3–O3 2.058 → 2.174", "Al5–O2 1.956 → 1.851", "O4–Al7 2.052 → 1.951"], "columns": "atom | place at x = 0, in Å from the defect's middle | move to x = 1, in Å | moments at x = 0 and 1, in μB | Bader charges likewise", "nearest_atoms": ["C1 | -0.22 -0.23 -0.42 | 0.35 0.10 0.42 | 0.00 0.55 | -0.52 -1.13", "O1 | 0.67 -1.00 -1.38 | -0.03 0.06 0.15 | 0.00 0.04 | -1.45 -1.43", "O2 | -1.31 0.16 -1.46 | -0.20 0.25 -0.35 | 0.00 0.06 | -1.44 -1.70", "Al1 | -0.82 -1.26 1.22 | 0.04 0.00 0.08 | 0.00 0.03 | 2.56 2.56", "Al2 | -0.71 1.77 -0.47 | -0.03 -0.10 -0.04 | 0.00 0.05 | 2.56 2.56", "Al3 | 1.75 0.44 -0.94 | 0.03 0.05 -0.01 | 0.00 0.04 | 2.57 2.57", "Al4 | 1.78 0.21 1.85 | -0.04 -0.05 -0.07 | 0.00 0.05 | 2.58 2.57", "O3 | 2.34 -0.96 0.45 | 0.10 -0.06 0.02 | 0.00 0.06 | -1.72 -1.70", "Al5 | -3.15 0.19 -0.81 | 0.04 0.04 -0.10 | 0.00 0.01 | 2.59 2.59", "Al6 | -0.62 1.70 -3.18 | -0.09 -0.05 0.05 | 0.00 0.00 | 2.58 2.59", "O4 | -2.31 1.68 -3.87 | -0.04 0.06 -0.07 | 0.00 0.00 | -1.72 -1.72", "Al7 | -3.08 2.99 -5.25 | 0.00 -0.01 -0.01 | 0.00 0.00 | 2.59 2.59"]}, "curves_in_HSE06": {"columns": "x | Q in u½Å | the cell's energy in eV above its own minimum, of C_O(+2) | of C_O(+1). Brackets mark a point that the curve leaves out, as one charge's electrons are changing their state there or before it, and a dash one that wasn't obtained.", "points": ["-0.43 | -1.49 | 2.681 | –", "-0.35 | -1.21 | 1.460 | –", "-0.25 | -0.87 | 0.622 | –", "-0.20 | -0.69 | 0.348 | (5.103)", "0.00 | 0.00 | 0.000 | (4.043)", "0.20 | 0.69 | 0.167 | 2.674", "0.40 | 1.38 | 0.500 | 1.479", "0.60 | 2.07 | 0.893 | 0.647", "0.80 | 2.77 | 1.336 | 0.161", "1.00 | 3.46 | 1.861 | 0.000", "1.19 | 4.10 | 2.472 | 0.143", "1.38 | 4.77 | 3.290 | 0.610", "1.57 | 5.43 | 4.344 | 1.419", "1.76 | 6.08 | 5.719 | 2.631"]}, "host_crystal": {"primitive_cell_Å": ["-4.7596 0.0000 0.0000", "2.3798 -4.1219 0.0000", "-2.3798 1.3740 4.3321"], "supercell_matrix": [[-2, -3, -1], [0, 2, -1], [3, 0, -1]], "nearest_image_Å": 12.7, "means_over_directions_in_r²SCAN": {"optical_permittivity": 3.1, "static_permittivity": 10.1, "mean_longitudinal_optical_phonon_meV": 108}, "masses_of_one_band_and_valley_in_HSE06": {"electron": {"density_of_states": 0.38, "harmonic_mean": 0.38}, "hole": {"density_of_states": 2.1, "harmonic_mean": 0.9}}}, "notes_on_the_results": {"notes_with_values_in_HSE06_unless_they_name_another_method": ["In C_O(+2), C has left its site.", "At the other charge's structure C_O(+2) has a lower electronic state than the one whose values are given: by 0.13 eV in HSE06 (net spin 0 μB), 0.27 eV in DD-r²SCAN (net spin 0 μB), 0.18 eV in HISS (net spin 0 μB) and 0.15 eV in r²SCAN (net spin 0 μB).", "C_O(+1) is never the lowest charge (a negative U), by at least 0.02 eV: +2 and 0 are equal at 2.84 eV from the valence band's edge.", "In HSE06 and HISS the carrier changes its orbital on the defect between the minima. The curves keep to one orbital, so barriers beyond that change are less sure."]}, "run_times": ["HSE06 relaxation and search for lower electronic states in our DFT code, 3 runs (190 atoms): 18 to 24 s each on one H100.", "HSE06 in our DFT code: both charges' relaxations, the points of both curves, and the searches for lower electronic states (190 atoms): 153 s on one H100.", "HSE06 relaxation of the perfect supercell, and band edges in the primitive cell, in our DFT code (190 atoms): 22 s on one H200.", "HSE06 electron–phonon couplings with the band edges in our DFT code (190 atoms): 109 s on one H100.", "DD-r²SCAN in our DFT code: both charges' relaxations, the points of both curves, and the searches for lower electronic states (190 atoms): 212 s on one H100.", "DD-r²SCAN relaxation of the perfect supercell, and band edges in the primitive cell, in our DFT code (190 atoms): 14 s on one H200.", "HISS in our DFT code: both charges' relaxations, the points of both curves, and the searches for lower electronic states (190 atoms): 246 s on one H100.", "HISS relaxation of the perfect supercell, and band edges in the primitive cell, in our DFT code (190 atoms): 28 s on one H200.", "r²SCAN in our DFT code: both charges' relaxations, the points of both curves, and the searches for lower electronic states (190 atoms): 600 s on 32 vCPUs (Intel Xeon).", "r²SCAN relaxation of the perfect supercell, and band edges in the primitive cell, in our DFT code (190 atoms): 12 s on 32 vCPUs (AMD EPYC)."]}